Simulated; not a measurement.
{"formula": "Ca3Ti2O7", "space_group": "Cmc2_1", "property": "infrared spectrum", "method": {"name": "r²SCAN, from the harmonic vibrations at Γ and the Born charges", "program": "dft", "known_error": "In our tests of r²SCAN on 200 measured infrared and Raman lines of 41 crystals, half of the frequencies were within 1.6% and nine in ten within 7%, soft ones worst, but no intensity was compared with a measurement."}, "notes": ["By symmetry, the optical modes are 17A2, seen in Raman spectra alone; and 18A1 + 16B1 + 18B2, seen in both Raman and infrared spectra.", "The lines are at their harmonic, transverse frequencies. Stability away from Γ wasn't calculated. Only some are described one by one, mostly the strongest. Intensities are areas, averaged over directions and for a mole of the formula as it's written. A relative one has the largest as 100, and is null where symmetry forbids the line. Brackets give the direction of the field that is absorbed. Only the main shares of the kinetic energy are given. A line with no motion named may still stretch bonds.", "The remaining notes are on the crystal's structure and ground state.", "The gap in r²SCAN is typically 20 to 30% too narrow, by our tests."], "caution": "Some of these results are doubtful; see the notes after them.", "structure": {"cell": {"a": 19.387, "b": 5.406, "c": 5.451}, "sites": [["Ca", "4a", 0, 0.2463, 0], ["Ca", "8b", 0.1876, 0.2415, 0.076], ["Ti", "8b", 0.0996, 0.2499, 0.5438], ["O", "4a", 0, 0.3214, 0.5517], ["O", "8b", 0.0843, 0.0388, 0.2446], ["O", "8b", 0.1121, 0.4601, 0.8241], ["O", "8b", 0.1976, 0.1862, 0.5164]], "relaxed_in": "r²SCAN", "starting_structure": "a calculated one from the Materials Project"}, "values": {"infrared_active_lines": 52, "strongest_line_cm-1": 126, "its_intensity_km_per_mol": 2976, "total_intensity_km_per_mol": 18940, "highest_polar_longitudinal_frequency_cm-1": 792, "lines": [{"frequency_cm-1": 108, "symmetry": "A2", "relative_intensity": null, "raman_active": true, "kinetic_energy": "Ti 68%, Ca 26%"}, {"frequency_cm-1": 125, "symmetry": "A1 (∥ c)", "relative_intensity": 73, "raman_active": true, "kinetic_energy": "Ca 44%, O 36%, Ti 20%"}, {"frequency_cm-1": 126, "symmetry": "B2 (∥ b)", "relative_intensity": 100, "raman_active": true, "kinetic_energy": "Ti 34%, O 34%, Ca 32%", "motion": "stretches Ti–O"}, {"frequency_cm-1": 170, "symmetry": "B2 (∥ b)", "relative_intensity": 35, "raman_active": true, "kinetic_energy": "O 62%, Ca 25%"}, {"frequency_cm-1": 173, "symmetry": "A1 (∥ c)", "relative_intensity": 78, "raman_active": true, "kinetic_energy": "O 39%, Ca 38%, Ti 23%"}, {"frequency_cm-1": 214, "symmetry": "B1 (∥ a)", "relative_intensity": 24, "raman_active": true, "kinetic_energy": "Ca 69%, O 23%"}, {"frequency_cm-1": 275, "symmetry": "B1 (∥ a)", "relative_intensity": 26, "raman_active": true, "kinetic_energy": "O 53%, Ca 45%"}, {"frequency_cm-1": 349, "symmetry": "B1 (∥ a)", "relative_intensity": 93, "raman_active": true, "kinetic_energy": "O 50%, Ti 36%", "motion": "stretches Ti–O"}, {"frequency_cm-1": 547, "symmetry": "B2 (∥ b)", "relative_intensity": 25, "raman_active": true, "kinetic_energy": "O 98%", "motion": "stretches Ti–O"}, {"frequency_cm-1": 805, "symmetry": "A2", "relative_intensity": null, "raman_active": true, "kinetic_energy": "O 99%", "motion": "stretches Ti–O"}], "all_absorbing_lines_cm-1": [110, 125, 126, 138, 160, 162, 167, 170, 173, 173, 182, 205, 213, 214, 216, 228, 229, 237, 249, 251, 252, 272, 274, 275, 295, 297, 298, 311, 312, 332, 342, 349, 367, 376, 409, 438, 450, 450, 477, 478, 486, 506, 507, 515, 518, 526, 545, 547, 552, 664, 719, 791], "their_relative_intensities": [0, 73, 100, 0, 12, 23, 0, 35, 0, 78, 0, 1, 1, 24, 4, 1, 1, 2, 7, 18, 1, 8, 1, 26, 0, 0, 11, 3, 4, 2, 0, 93, 6, 6, 14, 0, 0, 0, 1, 0, 0, 0, 3, 22, 0, 17, 0, 26, 10, 0, 1, 0]}, "ground_state": {"method": "r²SCAN", "program": "dft", "energy_above_hull_meV_per_atom": 11, "magnetic_order": "none"}, "notes_on_the_results": {"notes": ["The second strongest line, at 349 cm⁻¹, is 93% as strong as the strongest, so a small error could make them change places.", "The Born charges, as means over directions and each element's atoms, are 2.43 for Ca, 6.27 for Ti and −2.83 for O."]}, "run_times": {"this_property": ["r²SCAN DFPT Γ-point phonons, permittivity and Born charges with their ground state (24 atoms, 75 k-points, 144-point k-mesh for the field's response in a reduced basis): 30 min on 16 vCPUs (AMD EPYC)."]}}